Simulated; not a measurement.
{"series": "Si on Sb's site in different crystals, at a charge of −1, as a scatterer of heat", "what_changes": "the host, in order of its own conductivity", "about": "These values are gathered from the members' own records, and the series may have further members that aren't given here. A pair of members is compared in the methods that have both. The methods disagree on it if two put it in opposite orders, each by more than any stated margin, and it's otherwise too close to tell if one is within that margin. Signs are counted likewise. A percentage is null where the mean size is within the margin. Agreement between methods doesn't show that they're right.", "quantities": [{"quantity": "the thermal resistivity that 1e20 defects per cm³ add at 300 K, in m K/kW", "methods_and_checks": ["Each value is from VASP's force constants in that method, our T-matrix for one defect, and phono3py's Boltzmann equation, with our own sum over the three lowest branches. HSE06 and PBEsol take part of their force constants from r²SCAN, so the three aren't independent. Scattering by free carriers is left out, and for dopants that give them the measured added resistivity is typically four times r²SCAN's. For other impurities r²SCAN's is typically off by a factor of 1.6, either way. Both missed our pass mark of 1.5. Defects nearly always lower the conductivity, so the tally of signs says little here."]}, {"quantity": "the fall in the conductivity, as a mean over directions, at 300 K with 1e20 defects per cm³, in per cent", "methods_and_checks": ["Each value is from VASP's force constants in that method, our T-matrix for one defect, and phono3py's Boltzmann equation, with our own sum over the three lowest branches. HSE06 and PBEsol take part of their force constants from r²SCAN, so the three aren't independent. Scattering by free carriers is left out, and for dopants that give them the measured added resistivity is typically four times r²SCAN's. For other impurities r²SCAN's is typically off by a factor of 1.6, either way. Both missed our pass mark of 1.5. Defects nearly always lower the conductivity, so the tally of signs says little here."]}, {"quantity": "the guest's mean stiffness against being moved alone, as a change in per cent from that of the atom that it replaces", "methods_and_checks": ["Each value is from VASP's force constants in that method, our T-matrix for one defect, and phono3py's Boltzmann equation, with our own sum over the three lowest branches. HSE06 and PBEsol take part of their force constants from r²SCAN, so the three aren't independent. Scattering by free carriers is left out, and for dopants that give them the measured added resistivity is typically four times r²SCAN's. For other impurities r²SCAN's is typically off by a factor of 1.6, either way. Both missed our pass mark of 1.5."]}]}